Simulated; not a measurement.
{"formula": "Si64Se", "space_group": "P-43m", "property": "band gap", "method": {"name": "HSE06, without phonons or spin–orbit coupling", "program": "dft", "known_error": "In our tests HSE06 left no gap in two magnets that are measured to have one of about 1 eV or more."}, "notes": ["The calculation keeps the crystal's symmetry, so it could miss a gap that needs orbitals or charges to order, or atoms to pair.", "The remaining notes are on the crystal's structure and ground state.", "r²SCAN can give a metal moments that are too large, or that the real one lacks, and can choose the wrong order."], "caution": "The crystal's structure or ground state is in some doubt; see the notes after the results.", "structure": {"cell": {"a": 10.947}, "sites": [["Si", "4e", 0.1309, 0.1309, 0.1309], ["Si", "4e", 0.2555, 0.2555, 0.2555], ["Si", "4e", 0.6251, 0.6251, 0.6251], ["Si", "4e", 0.7501, 0.7501, 0.7501], ["Si", "6f", 0.2572, 0, 0], ["Si", "6g", 0.2502, 0.5, 0.5], ["Si", "12h", 0.2512, 0.5, 0], ["Si", "12i", 0.1261, 0.1261, 0.6224], ["Si", "12i", 0.3763, 0.3763, 0.125], ["Se", "1a", 0, 0, 0]], "relaxed_in": "r²SCAN", "starting_structure": "a calculated one from the Open Quantum Materials Database"}, "values": {"band_gap_eV": 0.0, "sizes_of_the_largest_moments_within_atomic_spheres_μB": {"Se": 0.42}}, "ground_state": {"method": "r²SCAN", "program": "dft", "energy_above_hull_meV_per_atom": 96, "band_gap_eV": 0.0, "magnetic_order": "antiferromagnetic", "kind_of_order_is_decided_in_this_method": false}, "notes_on_the_results": {"notes": ["The bands touch, cross or nearly do, so any gap is under 0.05 eV.", "The band edges aren't followed once the gap has closed, so how far the bands overlap or have crossed is unknown.", "The remaining notes are on the crystal's structure and ground state.", "The magnetic order is undecided, since the lowest states are too close to rank with confidence."]}, "run_times": {"this_property": ["HSE06 single point with band energies (130 atoms, 4 k-points, bands at 2 k-points, spin-polarised): 2.7 h on 32 vCPUs (Intel Xeon)."]}}